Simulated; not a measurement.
{"formula": "Pb3Bi(PO4)3", "space_group": "Cc", "property": "an insulator's band gap by Slater's half-occupation idea, a semilocal stand-in for GW", "method": {"name": "the DFT-1/2 method, starting from the crystal as relaxed in r²SCAN", "program": "VASP 6.6.1; Quantum ESPRESSO 7.5 for the free atoms' tabulated potentials", "run_in": "PBEsol-1/2", "in_general": "Ferreira, Marques and Teles's method (2008) adds to PBEsol the change in an atom's potential on losing half an electron, cut off to give the widest gap. It is self-consistent, without spin–orbit coupling. Against Tran and Blaha's measured gaps (2017), ours average 0.3 eV too wide for 32 semiconductors (at worst 1.0), and too narrow for five wide-gap oxides (0.5), seven wide-gap halides (1.0), and copper(I) oxide and halides (0.9). Quantum ESPRESSO's atomic code gives that change in the potential, and VASP the levels. Our own scripts trim the change, add it to the PAW data, choose the shells and radii, and find the band edges.", "caveats": ["Its base functional and its rule for d shells were kept here partly because the alternatives overshot measured gaps further, and this crystal may have been among those compared.", "The real crystal is cubic, with Pb and Bi mixed on one site. This is an ordered model of it."]}, "structure": {"cell": {"a": 10.427, "b": 14.722, "c": 9.016, "beta": 125.27}, "sites": [["Pb", "4a", 0, 0.0046, 0], ["Pb", "4a", 0.0809, 0.4289, 0.8598], ["Pb", "4a", 0.108, 0.2524, 0.2051], ["Bi", "4a", 0.3319, 0.168, 0.8545], ["P", "4a", 0.2502, 0.3702, 0.6072], ["P", "4a", 0.3135, 0.0618, 0.4823], ["P", "4a", 0.4455, 0.31, 0.2252], ["O", "4a", 0.0451, 0.1255, 0.6933], ["O", "4a", 0.079, 0.3448, 0.4468], ["O", "4a", 0.1569, 0.0768, 0.2985], ["O", "4a", 0.2546, 0.4041, 0.7708], ["O", "4a", 0.2697, 0.3339, 0.0995], ["O", "4a", 0.2885, 0.073, 0.6358], ["O", "4a", 0.305, 0.4453, 0.5376], ["O", "4a", 0.3518, 0.2837, 0.6595], ["O", "4a", 0.3727, 0.0374, -0.0003], ["O", "4a", 0.44, 0.127, 0.5103], ["O", "4a", 0.4686, 0.2116, 0.1837], ["O", "4a", 0.501, 0.3197, 0.4239]], "relaxed_in": "r²SCAN", "starting_structure": "a calculated one from the Materials Project"}, "values": {"band_gap_in_PBEsol-1/2_in_eV": 5.77, "excess_of_the_least_direct_gap_over_the_band_gap_in_PBEsol-1/2_in_eV": 0.09}, "notes_on_the_results": {"notes": ["Band gap in PBEsol-1/2, by VASP, on the structure that r²SCAN gave: 5.77 eV, indirect, from the zone-boundary point k = (1, 0, −0.5) to a point near k = (0.13, 0.44, 0.16). The least direct gap is 5.85 eV, at a point near k = (0.92, 0.08, −0.47). Here k is in the reciprocal axes of the conventional cell.", "In plain PBEsol, the valence top's projection on the atoms' orbitals is 74% O p and 18% Pb s. Pb 6s held at least a quarter of the top at a later stage, once another shell had been corrected. Half an electron was taken from each of O 2p and Pb 6s.", "The radii were scanned on a coarser k-mesh, where plain PBEsol gives a gap of 3.74 eV. Each shell was scanned with the other kept shells corrected. With O 2p's potential cut off at 1.19, 1.40 and 1.64 Å, the gap is 5.55, 5.77 and 5.60 eV, against 3.81 without it, so 1.41 Å was taken, at the peak of a curve through those. With Pb 6s's potential cut off at 1.24, 1.45 and 1.69 Å, the gap is 5.68, 5.77 and 5.68 eV, against 5.34 without it, so 1.45 Å was taken.", "With the correction, the projection is 68% O p and 23% Pb s at the valence top, and 45% Bi p, 18% Pb p and 13% O s at the conduction bottom. Spin–orbit coupling, which is left out, would lower a bottom of Bi p and narrow the gap.", "Band gap in r²SCAN itself, by our DFT code in the ground state: 4.29 eV, indirect, from the zone-boundary point k = (1, 0, −0.5) to a point near k = (0.08, 0.5, 0.17)."]}, "run_times": {"this_calculation": ["VASP, PBEsol-1/2 ground state and band-edge search, with the coarser runs that choose the correction (38 atoms, 3×3×3 k-mesh): 73 min on 16 vCPUs (AMD EPYC)."]}}